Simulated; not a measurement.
{"formula": "Na2TlHgCl6", "space_group": "R3", "property": "plasma frequency and Fermi velocity", "method": {"name": "r²SCAN+rVV10", "program": "The DFT code and BoltzTraP2 26.3.1", "known_error": "In our tests on 28 metals, its plasma frequencies missed the measured ones by 13% in the median and were mostly too high, most of all in the magnets Fe and FeSn, at 1.7 and 2.6 times the measured."}, "notes": ["BoltzTraP2 interpolated the bands from 547 irreducible k-points. The sums over the Fermi surface are at 300 K, without spin–orbit coupling, averaged over magnetic domains. The plasma frequency is Drude's, unscreened. All electrons are taken to have one mean free path λ, which isn't calculated. Correlations that make electrons heavier are left out.", "These are the figures of the magnetic order that is given, and can change much with that order.", "The remaining notes are on the crystal's structure and ground state.", "Without a U, r²SCAN+rVV10 can turn an insulating oxide or halide with moments into a metal.", "r²SCAN+rVV10 can give a metal moments that are too large, or that the real one lacks, and can choose the wrong order."], "caution": "The crystal's structure or ground state is in some doubt; see the notes after the results.", "structure": {"cell": {"a": 6.914, "c": 18.818}, "sites": [["Na", "3a", 0, 0, 0], ["Na", "3a", 0, 0, 0.4971], ["Tl", "3a", 0, 0, 0.1972], ["Hg", "3a", 0, 0, 0.6956], ["Cl", "9b", 0.0283, 0.3441, 0.7638], ["Cl", "9b", 0.0359, 0.6717, 0.2679]], "relaxed_in": "r²SCAN+rVV10", "starting_structure": "a calculated one from the Alexandria database"}, "values": {"plasma_frequency_eV": 1.03, "rms_fermi_velocity_1e5_m_per_s": 1.83, "resistivity_times_mean_free_path_1e-16_ohm_m2": 89.4, "lowest_plasma_frequency_eV": 0.9, "highest_plasma_frequency_eV": 1.26, "resistivity_times_mean_free_path_along_best_axis_1e-16_ohm_m2": 62.5, "resistivity_times_mean_free_path_along_worst_axis_1e-16_ohm_m2": 114}, "ground_state": {"method": "r²SCAN+rVV10", "program": "dft", "energy_above_hull_meV_per_atom": 75, "magnetic_order": "antiferromagnetic", "kind_of_order_is_decided_in_this_method": false}, "notes_on_the_results": {"notes": ["The plasma frequency is 0.90 eV in the ab plane and 1.26 along c, with a root mean square of 1.03. On their own k-mesh, these sums have 0.32 states per eV and atom at the Fermi level.", "The resistivity times λ is 114 × 10⁻¹⁶ Ω m² in the ab plane and 62.5 along c, with a harmonic mean of 89.4.", "The remaining notes are on the crystal's structure and ground state.", "The magnetic order is undecided, since the lowest states are too close to rank with confidence.", "By the formula's charges, its Tl has a partly filled s shell, so in the real crystal those ions may split into two valences, and have no moments. In our tests the lowest forms of BaBiO₃, SrBiO₃ and BiO₂ had two Bi sites and no moments."]}, "run_times": {"this_property": ["r²SCAN+rVV10 single point with band energies, 5 runs (20 atoms, 216 k-points, spin-polarised): from 84 s (bands at 211 k-points) to 6.5 min (bands at 76 k-points) on 16 vCPUs, summing to 22 min.", "BoltzTraP2, band interpolation and Boltzmann transport, 3 runs (20 atoms, 4 bands): from 2 s (76 irreducible k-points) to 3 s (211 irreducible k-points) on 4 vCPUs, summing to 7 s.", "Together these used 5.8 vCPU-hours."]}}